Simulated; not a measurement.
{"formula": "SrClF", "space_group": "P4/nmm", "property": "point defect", "of": {"defect": "Y on Sr's site"}, "method": {"name": "HSE06 supercell at one k-point, with the atoms held where r²SCAN left them after a search in PBEsol, and corrected for its size", "program": "VASP 6.6.1, with our DFT code for the band gap and the permittivities, and pydefect 0.10.1 for the correction"}, "notes": ["Charges from +1 to −1 were calculated, in a supercell of 48 atoms whose images lie 10.8 Å apart. There, at one mean-value k-point, away from Γ, VASP relaxed ten defect structures with PBEsol, and then, with r²SCAN, the best at each charge that the defect held. A relaxation stops, often at its first step in the second functional, once it is predicted to gain under 4 meV more in the first or 8 meV in the second, and that gain is counted. One that runs out of steps may have up to 50 meV left. The size correction (after Kumagai and Oba) uses a static permittivity of 8.1.", "Only the nearest neighbours are listed, so longer bonds may be left out.", "The remaining notes are on the crystal's structure and ground state.", "The gap of a halide in r²SCAN is typically 25 to 35% too narrow, by our tests."], "caution": "Some of these results are doubtful; see the notes after them.", "values": {"host_band_gap_eV": 7.37, "stable_charges": [1, 0], "further_charges_may_be_stable": true, "transition_levels": [{"charges": "+1/0", "above_valence_band_eV": 6.73, "below_conduction_band_eV": 0.64}]}, "structure": {"origin_choice": 2, "cell": {"a": 4.124, "c": 6.98}, "sites": [["Sr", "2c", 0.25, 0.25, 0.2002], ["Cl", "2c", 0.25, 0.25, 0.6453], ["F", "2a", 0.75, 0.25, 0]], "relaxed_in": "r²SCAN", "starting_structure": "a measured one from the Crystallography Open Database"}, "ground_state": {"method": "r²SCAN", "program": "our DFT code", "energy_above_hull_meV_per_atom": 0, "magnetic_order": "none"}, "notes_on_the_results": {"notes": ["VASP then ran HSE06 on two of the defect's structures and on the perfect cell, with the atoms held. Those are the states that were stable in r²SCAN or might become so, and the hybrid hasn't tested any other charge. The valence-band top is the perfect cell's highest level, moved by r²SCAN's step from its k-point to the true top, and the gap of 7.4 eV is HSE06's by our DFT code.", "As the Fermi level rises through the gap, the defect's charge goes from +1 to 0. (+1/0) lies 6.73 eV above the valence-band top and 0.64 eV below the conduction-band bottom. No negative state was found to be stable in the gap (but no starting structure put a second electron into the first one's distortion).", "Counting from the valence-band top, the study from r²SCAN's energies, in the same gap, has (+1/0) at 5.77 eV. That study's energy at a charge of 0 isn't plain r²SCAN's, whose self-interaction tends to spread a carrier. The trapped electron's energy is taken from its orbital, as calculated in the same structure without that carrier. Not all of that study's levels are settled.", "At a charge of +1, it has 4 F at 2.27 Å and 5 Cl at 2.99 to 3.09 Å, where Sr had 4 F at 2.49 Å and 5 Cl at 3.11 Å. At a charge of 0, with one unpaired electron and 92% of the atoms' spin on one Y, it has 4 F at 2.35 Å and 4 Cl at 3.10 Å, where Sr had 4 F at 2.49 Å and 5 Cl at 3.11 Å (of which 1 Cl is now 3.56 Å away).", "With self-interaction taken out, the study in r²SCAN traps an electron 1.60 eV from the conduction-band bottom, at a charge of 0. Methods can differ by half an eV or more on such a carrier, even on one structure.", "HSE06 often makes so wide a gap too narrow, by a few tenths of an eV or, in the widest, by over 2 eV, so levels may lie further from one edge or both than is given, and one just inside the true gap may be missed."], "on_the_method": {"known_error": "Twenty donors' levels were 0.13 eV from measured ones on average, but the eight deeper than 0.1 eV were 0.3 off and the worst 1.2."}}, "run_times": {"this_property": ["Our DFT code, r²SCAN single point (6 atoms, 72 k-points): 8 s on 4 vCPUs (Intel Xeon).", "Our DFT code, HSE06 single point (6 atoms, 75 k-points): 8 s on 16 vCPUs (Intel Xeon).", "Our DFT code, r²SCAN single point with band energies (6 atoms, 245 k-points, bands at 4 k-points): 9 s on 4 vCPUs (Intel Xeon).", "Our DFT code, r²SCAN DFPT Γ-point phonons, permittivity and Born charges with their ground state (6 atoms, 72 k-points, further k-points of its own for the field's response): 15 s on 4 vCPUs (AMD EPYC).", "pydefect, finite-size charge corrections, 18 runs: 2 to 3 s each on 4 vCPUs (AMD EPYC), summing to 45 s.", "Its runs, timed or not, include those on the perfect crystal, and the semilocal search for the defect's structures."]}}